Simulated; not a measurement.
{"formula": "Na2MnScTe4", "space_group": "P2/m", "property": "magnetic ground state among collinear orders", "method": {"name": "r²SCAN+rVV10", "program": "dft", "known_error": "On metals of V to Ni other than oxides and halides in our tests, it told rightly whether a magnet has a net moment or is an antiferromagnet in 82 of 96, made strong magnets' net moments 14% too large on average, and gave moments to 13 of 22 that have no magnetic order. Its competing phases and elements may have used any of our builds. Put on one zero, their energies agreed within 0.13 meV per atom in nine of ten, but about one magnetic run in fifty ended in another state."}, "notes": ["The moments are spins alone, and a site's is that within a sphere whose radius is about 0.4 of its atom's shortest bond.", "A label such as Te1 counts that element's sites, in the structure's order.", "The values with spin–orbit coupling rest on a further run, with no atom moved and the spins started along c. All the others leave it out.", "The polarisation is averaged over about 0.1 eV.", "Moments that are too large can reverse the polarisation's sign, as they do in iron.", "In our tests, without rVV10, r²SCAN made most magnetic metals' net moments too large, a few by over half. A weak moment can be several times too large, and even a large one may not be real."], "caution": "Some of these results are doubtful; see the notes after them.", "values": {"magnetic_order": "ferromagnetic", "kind_of_order_is_decided_in_this_method": true, "net_moment_μB_per_formula_unit": 4.02, "magnetisation_T": 0.21, "site_moments_μB": {"Mn": 4.19, "Sc": 0.03, "Te1": -0.08, "Te2": -0.06}, "spin_polarisation_at_fermi_level_percent": 83, "with_spin_orbit": {"sizes_of_spin_moments_μB": {"Mn": 4.2}, "net_spin_moment_μB_per_formula_unit": 4.1}, "without_it_on_the_same_k_points": {"sizes_of_spin_moments_μB": {"Mn": 4.2}, "net_spin_moment_μB_per_formula_unit": 4.05}, "list_of_orders": [{"order": "parallel spins", "energy_meV_per_magnetic_atom": 0}, {"order": "spins opposed in none of the Mn–Mn pairs at 4.15 Å, none at 7.15 Å and half at 7.82 Å", "energy_meV_per_magnetic_atom": 5.3}, {"order": "spins opposed in none of the Mn–Mn pairs at 4.15 Å, none at 7.15 Å and all at 7.82 Å", "energy_meV_per_magnetic_atom": 7.8}, {"order": "spins opposed in all of the Mn–Mn pairs at 4.15 Å, all at 7.15 Å and all at 7.82 Å", "energy_meV_per_magnetic_atom": 37}]}, "structure": {"cell": {"a": 7.147, "b": 4.147, "c": 7.815, "beta": 107.55}, "sites": [["Na", "1a", 0, 0, 0], ["Na", "1e", 0.5, 0.5, 0], ["Mn", "1f", 0, 0.5, 0.5], ["Sc", "1g", 0.5, 0, 0.5], ["Te", "2m", 0.2334, 0, 0.7157], ["Te", "2n", 0.2531, 0.5, 0.2814]], "relaxed_in": "r²SCAN+rVV10", "starting_structure": "a calculated one from the Alexandria database"}, "ground_state": {"method": "r²SCAN+rVV10", "program": "dft", "energy_above_hull_meV_per_atom": 30}, "notes_on_the_results": {"notes": ["By their coarse meshes of k-points, the list's energies can be several meV off.", "This is the lowest state found from nine collinear starts. The list's distances and energies, per Mn, are from rougher runs with fewer k-points, on the structure relaxed from parallel spins. With the two compared states relaxed and with the full k-points, the best other state of short period (spins opposed in none of the pairs at 4.15 Å, none at 7.15 Å and all at 7.82 Å) lies 8.8 meV per Mn higher. An order that turns over less often, as with two layers up and two down, or unevenly, as with one spin in four, lies closer to parallel spins, at +6.3 meV per Mn with the full k-points, but isn't counted as the best other state. The list leaves out further states, from +37 up.", "It isn't a half-metal: the minority spin has a gap of 1.06 eV, but the Fermi level lies 0.05 eV below it."]}}